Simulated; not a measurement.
{"formula": "Ca2Rh2ZnAl", "space_group": "Ibam", "property": "plasma frequency and Fermi velocity", "method": {"name": "r²SCAN", "program": "The DFT code and BoltzTraP2 26.3.1", "known_error": "In our tests on 28 metals, its plasma frequencies missed the measured ones by 13% in the median and were mostly too high, most of all in the magnets Fe and FeSn, at 1.7 and 2.6 times the measured."}, "notes": ["BoltzTraP2 interpolated the bands from 1024 irreducible k-points. The sums over the Fermi surface are at 300 K, without spin–orbit coupling. The plasma frequency is Drude's, unscreened. All electrons are taken to have one mean free path λ, which isn't calculated. Correlations that make electrons heavier are left out."], "structure": {"cell": {"a": 5.822, "b": 14.155, "c": 5.831}, "sites": [["Ca", "8j", 0.2412, 0.1706, 0], ["Rh", "8j", 0.2331, 0.3972, 0], ["Zn", "4a", 0, 0, 0.25], ["Al", "4b", 0.5, 0, 0.25]], "relaxed_in": "r²SCAN", "starting_structure": "a calculated one from the Alexandria database"}, "values": {"plasma_frequency_eV": 4.37, "rms_fermi_velocity_1e5_m_per_s": 6.0, "resistivity_times_mean_free_path_1e-16_ohm_m2": 16.9, "lowest_plasma_frequency_eV": 2.98, "highest_plasma_frequency_eV": 4.93, "resistivity_times_mean_free_path_along_best_axis_1e-16_ohm_m2": 13.7, "resistivity_times_mean_free_path_along_worst_axis_1e-16_ohm_m2": 31.5}, "ground_state": {"method": "r²SCAN", "program": "dft", "energy_above_hull_meV_per_atom": 86, "magnetic_order": "none"}, "notes_on_the_results": {"notes": ["The plasma frequency is 4.93 eV along c, 4.90 along a and 2.98 along b, with a root mean square of 4.37. On their own k-mesh, these sums have 0.41 states per eV and atom at the Fermi level.", "The resistivity times λ is 13.7 × 10⁻¹⁶ Ω m² along a, 13.8 along c and 31.5 along b, with a harmonic mean of 16.9."]}, "run_times": {"this_property": ["r²SCAN single point with band energies, 7 runs (12 atoms, 200 k-points): from 11 s (bands at 65 k-points) to 30 s (bands at 1,024 k-points) on 16 vCPUs (AMD EPYC), summing to 2.4 min.", "BoltzTraP2, band interpolation and Boltzmann transport, 4 runs (12 atoms, 7 bands): from 4 s (65 irreducible k-points) to 11 s (1,024 irreducible k-points) on 4 vCPUs (AMD EPYC), summing to 26 s.", "Together these used 40 vCPU-minutes."]}}